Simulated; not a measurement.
{"formula": "Rb2PbO3", "space_group": "Pnma", "property": "point defect", "of": {"defect": "Rb vacancy"}, "method": {"name": "r²SCAN supercell at one k-point, searched from several starting structures in PBEsol, corrected for its size, and set against HSE06's band edges", "program": "VASP 6.6.1, with our DFT code for the band edges and the permittivity, and pydefect 0.10.1 for the correction"}, "notes": ["Charges from +3 to −1 were calculated, in a supercell of 48 atoms whose images lie 9.6 Å apart. There, at one mean-value k-point, away from Γ, VASP relaxed 15 defect structures with PBEsol, and then, with r²SCAN, the best at each charge that the defect held. A relaxation stops, often at its first step in the second functional, once it is predicted to gain under 4 meV more in the first or 8 meV in the second, and that gain is counted. One that runs out of steps may have up to 50 meV left. The size correction (after Kumagai and Oba) uses a static permittivity of 7.5 to 12.8 by axis.", "The remaining notes are on the crystal's structure and ground state.", "The gap in r²SCAN is typically 20 to 30% too narrow, by our tests."], "caution": "Some of these results are doubtful; see the notes after them.", "structure": {"cell": {"a": 6.061, "b": 10.911, "c": 7.392}, "sites": [["Rb", "8d", 0.2346, 0.087, 0.1076], ["Pb", "4c", 0.2657, 0.25, 0.6571], ["O", "4c", 0.3376, 0.25, 0.3885], ["O", "8d", 0.0068, 0.1201, 0.7289]], "relaxed_in": "r²SCAN", "starting_structure": "a measured one from the Crystallography Open Database"}, "values": {"stable_charges": null, "transition_levels": null, "formation_energy_with_fermi_level_at_valence_band_top_eV": null, "formation_energy_with_fermi_level_in_mid_gap_eV": null}, "ground_state": {"method": "r²SCAN", "program": "our DFT code", "energy_above_hull_meV_per_atom": 0, "magnetic_order": "none"}, "notes_on_the_results": {"notes": ["The band edges are HSE06's, by our DFT code, 2.7 eV apart. Aligned by the mean electrostatic potential, HSE06's valence-band top lies 0.64 eV below r²SCAN's, and its conduction-band bottom 0.24 eV above r²SCAN's, whose gap is 1.85 eV with the supercell's settings. These values leave out spin–orbit coupling, which hardly changes the ground state's gap. Unless it is said below, a deep level stays put while those edges move, so its depth changes by that edge's shift.", "The defect's levels aren't settled, since at a charge of +3, +2, +1 and 0 the whole cell rearranged. Started from the same rearrangement, the perfect supercell gains nothing that matters in PBEsol, so the rearrangement is the defect's own, and reaches too far for this cell.", "The study goes on without counting those runs of the defect, so none of the numbers below is settled. That leaves no calculated state at a charge of +2 and +1, though one there may be stable. It may lie far lower, so any formation energy below may be far too high, and any charge beyond those that were calculated is a guess. As the Fermi level rises through the gap, the defect's charge goes from 0 to −1. (0/−1) lies 1.34 eV above the valence-band top and 1.40 eV below the conduction-band bottom: its hole traps itself on a single O (one with 1 Pb and 4 Rb neighbours). That comes from the closed shell's own orbital, counted from the band edge, which avoids the self-interaction that spreads such a carrier. This level moves with that edge, so HSE06's shift is no part of its depth.", "At a charge of −1, its 6 nearest O (at first 2.80 to 3.14 Å away) move about 0.15 Å outwards. At a charge of 0 the defect has the trapped hole. 87% of its orbital is on one O. The O's bond to Pb, of 2.03 Å, lengthens by 0.10 Å, and its 4 bonds to Rb, of 2.77 to 3.17 Å, lengthen by between 0.09 and 0.75 Å. The O moves 0.47 Å relative to those neighbours.", "Formation energy, not settled: 2.00 eV with the Fermi level in mid-gap (2.03 eV at the valence-band top and 0.63 eV at the conduction-band bottom), under the conditions of growth that favour the defect most, with a chemical potential, counted from the element at 0 K, of −1.56 eV for Rb, in equilibrium with O₂ gas at 1000 K and 1 bar and solid Rb₂Pb₂O₃ from the Materials Project. Under the conditions that favour it least, it costs 0.08 eV more.", "At a charge of 0 the defect can capture an electron from the conduction-band bottom, which frees 1.40 eV. Its luminescence isn't settled, since its levels aren't, so these numbers are only for information. The atoms then move, by 8.3 amu^½ Å in mass-weighted distance, and give 0.87 eV to phonons, so the emission peaks at 0.53 eV. Of that relaxation, 0.31 eV is the correction for the cell's size, mostly for the ions' polarisation beyond it. The motion and its forces are only those within the cell. By the forces that set off that motion, the phonons' mean energy is 38 meV, and so the Huang–Rhys factor is 23. That makes the band 0.43 eV wide at half its height in the cold, and 0.54 eV at 300 K. The two states' parabolas cross 0.08 eV up, which is the classical barrier to capture without light. Any error in HSE06's gap passes into these energies.", "At a charge of +3 and +2 at least one starting structure didn't settle, or rearranged the whole cell, and is left out.", "These further numbers aren't settled. States at a charge of +3, +2, +1 and 0 aren't counted, since the whole cell rearranged. If they are counted, then by r²SCAN's own states, at +3, +2, +1, 0 and −1, without the trapped one, (+3/+1) lies 0.21 eV above the valence-band top, (+1/−1) lies 0.75 eV above the valence-band top, the uncounted state at a charge of +2 misses being stable by 0.14 eV and the uncounted state at a charge of 0 misses being stable by 1.28 eV. A carrier in a wide orbital is counted from its band edge there, and moves with it from r²SCAN to HSE06. The energy of so spread a hole depends on the cell. At its one k-point, the perfect crystal's highest filled level lies 0.00 eV below the valence-band top."], "on_the_method": {"known_error": "This sort of defect wasn't checked systematically, but donors' levels deeper than 0.1 eV were 0.4 eV from measured ones on average, and anion vacancies' 0.6 eV; formation energies were 0.5 eV off for Schottky and Frenkel pairs, nearly all in halides, and a like calculation of neutral oxygen vacancies was 0.8 eV off."}}, "run_times": {"this_property": ["Our DFT code, r²SCAN single point (24 atoms, 24 k-points): 15 s on 4 vCPUs (Intel Xeon).", "Our DFT code, HSE06 single point with band energies (24 atoms, 24 k-points, bands at 1 k-point): 97 s on 16 vCPUs (AMD EPYC).", "Our DFT code, r²SCAN single point with band energies (24 atoms, 54 k-points, bands at 4 k-points): 31 s on 4 vCPUs (Intel Xeon).", "Our DFT code, r²SCAN DFPT Γ-point phonons, permittivity and Born charges with their ground state (24 atoms, 36 k-points, further k-points of its own for the field's response): 3.9 min on 16 vCPUs (Intel Xeon).", "pydefect, finite-size charge corrections, 26 runs: 2 to 4 s each on 4 vCPUs, summing to 84 s.", "Its runs, timed or not, include those on the perfect crystal, and any on an element, but not those behind its hull of competing phases."]}}